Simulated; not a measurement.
{"formula": "RbNaAl2Br8", "space_group": "R-3", "property": "refractive index and optical absorption", "method": {"name": "r²SCAN+rVV10 by independent particles, moved to HSE06's gap, without excitons, local fields, phonons or spin–orbit coupling", "program": "dft", "known_error": "In our tests on 54 crystals with direct gaps over 1.2 eV, it missed the refractive index measured below the gap by 3% on average, while Abbe numbers were about a quarter too high, and absorption near the edge was often only half the measured."}, "notes": ["The onsets rest on HSE06's gap, which is too narrow in such halides, and leave out excitons, which lower a real edge and so take back part of that error. In our tests on five, that gap lay from 1.5 eV under the measured edge of absorption to 0.3 above it.", "The remaining notes are on the crystal's structure and ground state.", "The gap of a halide in r²SCAN+rVV10 is typically 25 to 35% too narrow, by our tests."], "caution": "Some of these results are doubtful; see the notes after them.", "values": {"refractive_index_at_long_wavelengths": 1.74, "electronic_permittivity": 3.04, "refractive_index_at_589_nm": 1.77, "refractive_index_at_589_nm_by_polarisation": {"across c": 1.78, "along c": 1.77}, "birefringence_at_long_wavelengths": 0.008, "birefringence_at_589_nm": 0.009, "abbe_number": 37, "onset_of_direct_absorption_at_1_per_μm_eV": 5.68, "onset_above_band_gap_eV": 0.11, "onset_of_direct_absorption_at_10_per_μm_eV": 6.45, "direct_absorption_at_589_nm_per_μm": 0, "efficiency_of_an_ideal_solar_cell_0.5_μm_thick_by_direct_absorption_percent": 0.0}, "structure": {"cell": {"a": 6.745, "c": 28.759}, "sites": [["Rb", "3a", 0, 0, 0], ["Na", "3b", 0, 0, 0.5], ["Al", "6c", 0, 0, 0.2521], ["Br", "6c", 0, 0, 0.3322], ["Br", "18f", -0.0032, 0.3535, 0.4398]], "relaxed_in": "r²SCAN+rVV10", "starting_structure": "a calculated one from the Alexandria database"}, "ground_state": {"method": "r²SCAN+rVV10", "program": "dft", "energy_above_hull_meV_per_atom": 0, "magnetic_order": "none"}, "notes_on_the_results": {"notes": ["Every transition is moved up by 0.59 eV, which makes the least direct gap 5.59 eV, as in HSE06. That is also its band gap, to within 0.02 eV.", "The transition across r²SCAN+rVV10's least direct gap, at Γ, is allowed: its Kane energy 2|p|²/m is 2.52 eV, as a mean over polarisations (3.8 across c and 0.00 along c). That is summed over the 2 transitions within about 0.03 eV of the lowest.", "Some polarisation reaches 1 per μm at 5.63 eV, and at 5.77 eV all of them do, a spread of 0.14 eV. By axis, it is first reached at 5.63 eV across c and 5.77 eV along c.", "Up to 13 eV, the mean ε₂, smoothed by 0.1 eV, has a peak of 6.0 at 9.0 eV.", "Spin–orbit coupling, which is left out, narrows the least direct gap by 0.15 eV, and may move the onsets by as much."]}, "run_times": {"this_property": ["HSE06 single point with band energies (12 atoms, 16 k-points, bands at 4 k-points): 10 s on 16 vCPUs (AMD EPYC).", "r²SCAN+rVV10 single point with independent-particle optics (12 atoms, 49 k-points, 106 bands, k·p interpolation between the k-points): 78 s on 4 vCPUs (Intel Xeon).", "r²SCAN+rVV10 single point with independent-particle optics (12 atoms, 49 k-points, 1 k-point for the optics, 36 empty bands): 63 s on 4 vCPUs (Intel Xeon).", "Together these used 12 vCPU-minutes."]}}